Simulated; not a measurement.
{"formula": "Sr2MgSi2O7", "space_group": "P-42_1m", "property": "orbital make-up of the electronic states", "method": {"name": "r²SCAN, with Löwdin's projections of the states", "program": "our DFT code", "known_error": "In our tests on 61 crystals, our DFT code and VASP agreed within 0.05 eV on a centre and 1 point on a share nine times in ten, but another choice of orbitals often changes a share by 10 to 60% of itself, and typically moves a centre by 0.1 eV, or by 0.3 for an early metal's d and 0.7 for a metal's p."}, "notes": ["Our DFT code projects the states on free atoms' orbitals, made orthogonal by Löwdin's method, and our own script averages over energy, so counts and shares are approximate.", "A shell's centre is the mean energy of the middle 80% of its filled states, over all its element's atoms, and its marks are the means around their 10% and 90% points. Its count includes its share of the bonds, so a formally empty shell has one too.", "What a shell has below the lowest energy that is counted, as in the 2s bands of N, O and F, is left out, so its count can be short.", "Energies are from the valence-band top, and states are counted down to −12 eV. A shell may have gaps between its marks, so its centre is a mean and needn't be a level. Weight in a distant band can pull a mark far out, and the centre too.", "The shares of the highest filled and the lowest empty state are means over any states that are degenerate with them. Those within 0.3 eV can differ, since a flatter band nearby can outweigh that state.", "The empty d shell of Sr is projected on for the shares, and not for the counts.", "The d shell of Sr is wide enough to take in part of the neighbours' states, so its weight in the filled states can be too high.", "The remaining notes are on the crystal's structure and ground state.", "The gap in r²SCAN is typically 20 to 30% too narrow, by our tests."], "caution": "Some of these results are doubtful; see the notes after them.", "structure": {"cell": {"a": 8.013, "c": 5.163}, "sites": [["Sr", "4e", 0.1654, 0.6654, 0.4922], ["Mg", "2a", 0, 0, 0], ["Si", "4e", 0.3612, 0.8612, 0.0561], ["O", "2c", 0, 0.5, 0.837], ["O", "4e", 0.3601, 0.8601, 0.7454], ["O", "8f", 0.0794, 0.1899, 0.8019]], "relaxed_in": "r²SCAN", "starting_structure": "a measured one from the Crystallography Open Database"}, "values": {"filled_shells": {"Si 3p": {"electrons_per_atom": 0.9, "centre_eV": -3.39, "lower_mark_eV": -5.6, "upper_mark_eV": -1.6}, "O 2p": {"electrons_per_atom": 5.3, "centre_eV": -1.86, "lower_mark_eV": -4.5, "upper_mark_eV": -0.3}}, "shares_within_0.3_eV_of_the_valence_band_top_percent": {"O 2p": 96, "Sr 4d": 2, "the rest": 2}, "shares_within_0.3_eV_of_the_conduction_band_bottom_percent": {"Sr 4d": 8, "O 2p": 5, "Si 3p": 1, "the rest": 86}, "shares_of_the_highest_filled_state_percent": {"O 2p": 97, "Sr 4d": 1, "the rest": 1}, "shares_of_the_lowest_empty_state_percent": {"Sr 4d": 7, "O 2p": 3, "Si 3p": 1, "the rest": 90}}, "ground_state": {"method": "r²SCAN", "program": "our DFT code", "energy_above_hull_meV_per_atom": 0, "magnetic_order": "none"}, "notes_on_the_results": {"notes": ["The rest of the states lies in shells that aren't named, such as most elements' outer s, or in no orbital, as between the atoms. At the conduction-band bottom it is so large that the named shells are a poor description. Most metals' empty p shells aren't projected on, so their neighbours' counts and shares take in part of that weight.", "The remaining notes are on the crystal's structure and ground state.", "Learned potentials relaxed some other structures of this formula and put them higher, and DFT didn't calculate them, so one may still be lower."]}, "run_times": {"this_property": ["Our DFT code, r²SCAN single point with density of states, 2 runs (24 atoms, 45 k-points, 539-point k-mesh for the density of states): 19 to 48 s each on 16 vCPUs.", "Of these, the runs added for the analysis of the shells used 13 vCPU-minutes.", "Of these, the runs added for the analysis of the band edges used 5.1 vCPU-minutes."]}}